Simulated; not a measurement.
{"formula": "MgRu4Sn6", "space_group": "I-42m", "property": "optical response and colour of a metal", "method": {"name": "r²SCAN", "program": "dft", "known_error": "In our tests on 21 metals, its reflectance near 633 nm missed the measured one by 4 percentage points in the median, but by 19 to 28 in copper, TiN and AuAl₂, and in an earlier test by 38 in VN."}, "notes": ["The spectrum is that of independent particles, without local fields or spin–orbit coupling. The free electrons' damping isn't calculated, but taken as 0.1 eV. The transitions between bands are smeared by 0.1 eV, and their lifetimes, which would smooth peaks and dips, are left out.", "A reflectance is a flat surface's at normal incidence, and the colour is that of its mirror reflection in daylight. They and ε are means over polarisations. The film is free-standing and has that mean ε, and the sunlight is AM1.5G. The sphere is far smaller than the wavelength, and a value for a range is a mean over photon energy. The dip is the lowest clear local minimum from 390 to 750 nm, and its place is only rough.", "The lowest plasmon is taken as the first energy at which ε₁ rises through zero with an ε₂ under 2, or under 5 if that zero is sharp. The strongest peak of energy loss can lie far higher. Over 8 eV ε₁ often grazes zero, so the plasmon can be many eV wide, and another zero could have counted. Its energy hasn't been tested against measurement."], "values": {"unscreened_plasma_energy_of_free_electrons_eV": 1.39, "least_unscreened_plasma_energy_over_polarisations_eV": 1.17, "polarisation_of_plasmon_and_onset": "along c", "lowest_plasmon_eV": 16.03, "interband_onset_eV": null, "reflectance_percent": {"450 nm": 47, "550 nm": 41, "633 nm": 40, "650 nm": 41}, "permittivity_at_633_nm": {"ε1": 11, "ε2": 12}, "dip_in_reflectance": {"wavelength_nm": 620, "reflectance_percent": 40}, "interband_ε2": {"0.5 eV": 35, "0.75 eV": 15, "1 eV": 13, "1.25 eV": 17, "1.5 eV": 17, "2 eV": 12, "3 eV": 19, "5 eV": 12}, "colour_CIELAB": {"L*": 71, "a*": 1, "b*": -6, "C*": 6}, "sunlight_absorbed_by_an_opaque_piece_percent": 55, "daylight_through_a_10_nm_film_percent": 31, "width_of_hyperbolic_range_eV": 0.0, "absorption_of_a_small_sphere_in_water_um2_per_um3": {"400 to 700 nm": 8.1, "700 to 1350 nm": 4.5}, "mean_interband_ε2_from_800_to_2500_nm": 17}, "structure": {"cell": {"a": 6.771, "c": 10.004}, "sites": [["Mg", "2a", 0, 0, 0], ["Ru", "8i", 0.1708, 0.1708, 0.4203], ["Sn", "4c", 0, 0.5, 0], ["Sn", "8i", 0.1727, 0.1727, 0.7127]], "relaxed_in": "r²SCAN", "starting_structure": "a calculated one from the Alexandria database"}, "ground_state": {"method": "r²SCAN", "program": "dft", "energy_above_hull_meV_per_atom": 45, "magnetic_order": "none"}, "notes_on_the_results": {"notes": ["The free electrons' plasma energy is 1.39 eV (1.2 across c and 1.8 along c). The plasmon is given for light polarised along c, where the crystal conducts best. That polarisation's ε₁ first rises through zero at 0.65 eV, but with an ε₂ of 13 that is too damped to count as a plasmon. The lowest zero that is sharp, or has little loss, is the plasmon at 16.03 eV.", "Up to 8 eV, the mean ε₂ of the transitions between bands has local peaks of 18 at 1.4 eV and 19 at 3.0 eV. For light polarised along c, the ε₂ of the transitions between bands is already over 1 at 0.3 eV, the lowest energy that is looked at, so no onset is given. A clear window, in which it stays under 1 just above the plasmon, is looked for only where the plasmon lies under 5 eV.", "The absorption of a small sphere of it in water has no strong, clear peak between 0.5 and 5 eV, but rises to 46 μm² per μm³ by 5 eV. The sphere's plasmon needs ε₁ near −3.5 and a small ε₂.", "From 0.3 eV, the lowest energy that is looked at, to 0.64 eV, ε₁ is negative for one polarisation and positive for another. But to count as hyperbolic it has to be larger in size than ε₂ in both, and no such range is 0.05 eV wide. Within that stretch it comes nearest at 0.39 eV, where ε is 20 + 54i across c and −19 + 53i along c."]}, "run_times": {"this_property": ["r²SCAN single point with independent-particle optics (11 atoms, 7×7×7 k-mesh, 165 bands, k·p interpolation between the k-points): 2.1 min on 4 vCPUs (AMD EPYC)."]}}